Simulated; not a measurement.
{"fragment": "C2", "formula": "C2", "face": "Rh(211)", "about": "Part of a network of reactions for the thermal atomic layer deposition of Rh on itself. The slab was cut from the crystal at rev-vdW-DF2's lattice (a = 3.811 Å), and is 8.4 Å thick, with its lowest 50% of atoms held. It has (111) terraces three atoms wide, between (100) steps. In rev-vdW-DF2's tests of this slab with Cl, CO and an adatom, a finer k-mesh than the energies' moved an energy of adsorption by up to 0.02 eV (1.3%), a wider cell (where the site was the same) by 0.006 eV (0.4%), and more held layers by 0.03 eV (1.7%), where the percentages are of those energies' mean size. The clean slab has no moment in rev-vdW-DF2, but r²SCAN+rVV10 has a magnetic state that is 2 meV an atom lower, which isn't used.", "method": "Plane-wave PAW DFT. rev-vdW-DF2 made the structures and vibrations, from starts that learned potentials proposed, and r²SCAN+rVV10, optB88-vdW and RPBE are single points on those structures. optB88-vdW is close kin to rev-vdW-DF2, so their agreement shows little, and RPBE has no dispersion, so it binds large fragments too weakly. A star marks what is adsorbed. Each fragment is alone in its cell on a clean face, where a film that grows is crowded and rough. Energies are electronic, with no zero-point energy unless they say so. The slab is Rh72, with its lowest 36 atoms held, in a cell of 1.07 nm² by 22.5 Å, with a dipole correction. Its k-mesh is 2×2 shifted for structures and 3×3 for energies, which are extrapolated from a Gaussian smearing of 0.2 eV. Each energy had a search for lower electronic states. rev-vdW-DF2's also tested for a magnet, and the other methods have spin only where it found one. Free molecules and solids were relaxed in rev-vdW-DF2 too, in cells and meshes of their own, and each method has one cutoff for them and the slab. Atoms count as bonded within 1.22 times the sum of their covalent radii plus 0.1 Å, and hollows of different stacking aren't told apart. Wavenumbers are with the slab held still, so by the reduced mass the stretch of a bond to one of its atoms is too low, by up to about half where that atom is much the lighter.", "search": "The learned potential PET-MAD relaxed 40 starts, which were made by docking it at random sites. It then tried 16 changes to the lowest. Another learned potential relaxed 48 more starts. DFT relaxed 2 of the proposed structures.", "known_errors": ["Against 9 binding energies of H, O and small molecules on Ru, Rh and Ir, derived from measurements, the mean absolute error was 0.33 eV (29% of the mean size) in rev-vdW-DF2, 0.49 (43%) in r²SCAN+rVV10, 0.33 (29%) in optB88-vdW and 0.29 (25%) in RPBE. In rev-vdW-DF2, all of them were too strong. RPBE's error is mostly that of NH₃ and two alkanes, which it binds too weakly or not at all. In rev-vdW-DF2, 7 differences between them of over 0.2 eV (0.61 on average) were 25% off, and 100% had the right sign. So rev-vdW-DF2 missed our pass mark (0.2 eV and 25%, with differences under 50% off and 85% right in sign). Trends between faces are barely tested. No measured case had a halogen, a precursor or a large ligand, or was on Mo or a compound.", "No measured case had B, Si, P, a bare cluster or a C–C scission, and the error in an energy of formation grows with each atom.", "A random 75 early fragments were searched again, about three times as hard and from another seed. In rev-vdW-DF2 that found a state over 0.1 eV lower (3% of a mean formation energy) in 6 of them, by at most 0.8 eV. The larger ones among them had had about 50 to 65 starts on PET-MAD, where later ones have 112."], "formation_energy_eV": {"reaction": "2 CH4(g) → C2* + 4 H2(g)", "rev-vdW-DF2": 2.44, "r²SCAN+rVV10": 2.59, "optB88-vdW": 2.57, "RPBE": 3.19, "range": "0.75 eV, 28% of their mean size (0.15 eV without RPBE)", "signs": "agree"}, "formation_energy_per_atom_eV": {"rev-vdW-DF2": 1.22, "r²SCAN+rVV10": 1.29, "optB88-vdW": 1.29, "RPBE": 1.59}, "in_rev-vdW-DF2": {"bonded": "C to 2 Rh; C to 3 Rh", "bonds_to_the_slab_Å": {"C1–Rh(s)": [1.98, 1.98], "C2–Rh(s)": [1.95, 2.09, 2.09]}, "own_bonds_Å": {"C1–C2": 1.37}, "bader_charge_e": -0.65, "bader_charges_e": {"C1": -0.27, "C2": -0.38}, "work_function_eV": {"clean": 5.15, "with_it": 5.29}, "d_band_centre_of_the_bonded_atoms_when_clean_eV": -1.76, "largest_move_of_a_slab_atom_Å": 0.14, "wavenumbers_cm-1": "276 335 398 411 552 1251", "poses_and_their_eV_above_it_on_the_structures_mesh": [["C to 2 Rh; C to 3 Rh", 0.0], ["C to 3 Rh; C to 2 Rh", 0.7]], "structure_Å": "C1 0.00 0.00 0.57; C2 0.82 1.01 0.13; Rh(s) -1.91 -0.19 0.07; Rh(s) 0.20 -1.90 0.07; Rh(s) -0.50 1.58 -1.38; Rh(s) 1.65 -0.17 -1.38; Rh(s) 1.97 2.41 -0.58"}, "run_times": ["a search for a fragment's poses with the learned potential PET-MAD (74 atoms): 75 s on 16 vCPUs (AMD EPYC).", "relaxations with a learned potential, and not DFT (74 atoms): 6 s on one shared H100.", "rev-vdW-DF2 relaxation of a slab, 3 runs (72 to 74 atoms): 34 to 140 s each on 16 vCPUs (AMD EPYC, Intel Xeon).", "rev-vdW-DF2 single point on a slab, with a search for lower electronic states, 3 runs (72 to 74 atoms): 15 to 409 s each on 16 vCPUs (AMD EPYC).", "r²SCAN+rVV10 single point on a slab, with a search for lower electronic states, 2 runs (72 to 74 atoms): 139 to 216 s each on 16 vCPUs (AMD EPYC, Intel Xeon).", "optB88-vdW single point on a slab, with a search for lower electronic states, 2 runs (72 to 74 atoms): 33 to 184 s each on 16 vCPUs (AMD EPYC, Intel Xeon).", "RPBE single point on a slab, with a search for lower electronic states, 2 runs (72 to 74 atoms): 38 to 69 s each on 16 vCPUs (AMD EPYC).", "rev-vdW-DF2 force constants of an adsorbate by finite differences in the DFT code (74 atoms): 605 s on 16 vCPUs (Intel Xeon)."]}